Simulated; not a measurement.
{"property": "formation energy and charge levels of a defect in a 2D semiconductor or insulator", "host": "monolayer MoTe₂ (2H)", "formula": "MoTe2", "defect": "N on a site of Te beside a vacancy on a site of Te in the same plane of atoms", "symbol": "N_Te–v_Te", "series": ["Atoms on a site of Te, beside a vacancy on a site of Te in the same plane of atoms, in monolayer MoTe₂, with what is put in changing", "Monolayers with N on the site of an anion beside a vacancy on the site of an anion in the same plane of atoms, with the host changing"], "method": "Plane-wave PAW DFT in our DFT code, on a free-standing monolayer that repeats only in its plane, with no symmetry and no vibrations. r²SCAN+rVV10 made 113 rough relaxations in a cell of 36 sites at one k-point, from different sites, remade bonds, random moves and net spins, and from the lowest neutral shapes among 120 relaxations in the learned potential PET-MAD and in another. r²SCAN+rVV10 relaxed the lowest few at each charge in the main cell of 108 sites at Γ, and HSE06, which has no dispersion here, relaxed the lowest few of those, and each charge's shape at the next. r²SCAN+rVV10 also tried HSE06's lowest. rev-vdW-DF2 relaxed only r²SCAN+rVV10's lowest, or failing that HSE06's. Each of these three functionals has its own lattice, which is held. Forces were brought under 0.025 eV/Å. The charges from −2 to +2 were tried. The screened hybrid is a single point on HSE06's structure. It is r²SCAN with a share of exact exchange that follows the sheet's calculated screening, from 5% at short range to 100% at long range. Spin–orbit coupling is only in the values that name it, which are single points with any moment along the normal. Each listed charge's lowest state in the main cell was tested by our DFT code's search for lower electronic states. A charged cell is corrected to a lone defect by our own form of the dielectric-slab correction (after Komsa and others, Phys. Rev. X 4, 031044), with r²SCAN+rVV10's static polarisabilities and the far atoms' potentials.", "lab_check_and_known_error": "This kind missed its lab check for levels, sites and ionisation energies, and passed it for the type of doping. The levels were measured by tunnelling in Mo and W dichalcogenides on substrates, while these sheets are free, and are themselves uncertain by 0.1 to 0.35 eV. With spin–orbit shifts added, HSE06's one-electron levels missed 21 measured depths by 0.30 eV on average (14% of the gap, against a mark of 10%), mostly by being shallower, and ordered 87% of clearly different pairs rightly. Its charge transition levels missed 12 by 0.29 eV (15%), the screened hybrid's by 0.27 (14%), and both ordered only 55% rightly. HSE06 had the measured type of doping in 24 of 26 cases, and the site, shape or spin in 10 of 14, some of them measured on thicker crystals, and two hosts' ionisation energies missed by 3% on average. Before doubtful measurements were set aside those were 25 of 29, 10 of 15 and, for three hosts, 6%. No formation energy was checked against a measurement. In r²SCAN+rVV10, and mostly in Mo and W dichalcogenides, a cell about twice as large moved formation energies and levels by 0.02 eV on average (under 1% of the mean energy or gap), though a shallow carrier's can move by 0.2. In that functional VASP repeated 49 formation energies to 0.02 eV on average (0.7% of their mean size), and 99 levels to under 0.01 eV (0.3% of the gap). In 59 cases from across this kind, a search with three times the starts found an HSE06 state that was over 0.1 eV lower (4% of a typical gap) at 10 of 195 charges, by up to 0.85 eV, though at none in a Mo or W dichalcogenide.", "definitions": "A defect counts as named while its guests stay near their sites and no other atom leaves its own by most of a bond. Other defects of the same atoms, such as swaps, weren't searched in full. Charge transition levels are thermodynamic, between the lowest shapes and spins found at each charge, and include the weakly screened energy of charging a sheet in vacuum. Of the band gaps, only the screened hybrid's and G₀W₀'s have that energy too, so a level just beyond another method's edge (a negative depth) can be inside a free sheet's gap. The screened hybrid's depths can be a few tenths of an eV too large, as its gap is mostly wider than G₀W₀'s and lacks spin–orbit coupling. A substrate or a dielectric would narrow the gap, and make donors and acceptors shallower. A carrier spreads over the cell if its mean weight on the outer half of the atoms is over 60% of that on all. A charge that is only such a carrier isn't counted, and a method that doesn't hold a charge has no value for its levels. A defect that is positive at mid-gap acts as a donor, and one that is negative as an acceptor, while a neutral one may still be a deep trap. There two charges are given where a level lies within 0.1 eV, and a neutral defect's spread carrier counts as given up. The screening length is 2π times the in-plane polarisability. One-electron levels are Kohn–Sham eigenvalues above that method's valence band, aligned by the far atoms with no charge correction. They're among the ten bands on either side of the last filled one, less those that spread over the cell. Without spin or spin–orbit coupling each holds two electrons. HSE06's solid reservoirs have r²SCAN+rVV10's cells, which are scaled to its own minimum unless they hold layers, chains or molecules. In a limit that is rich in one of the host's elements, the monolayer sets the other's, and no further compound is considered. A method in which the monolayer is unstable against its elements has no such limits. Heights count from the bent sheet, and nearest atoms are in Å from the defect's middle, with z along the normal. Moments are Hirshfeld's. A small v is a vacancy.", "notes": ["N_Te–v_Te(+1) is counted, in r²SCAN+rVV10 and the runs that start from it, with a net spin of 0 μB.", "N_Te–v_Te(-2) has opposed moments in HSE06, which favours them, so it may be a broken-symmetry stand-in for the true spin state. Its largest moment is 1.1 μB there, and 0.8 in r²SCAN+rVV10.", "At the charge +2, HSE06 didn't hold a further hole at the defect.", "In the screened hybrid the charge +1 is stable over less than 0.15 eV, which is within the method's error."], "host_values": {"lattice_constants_Å": {"HSE06": [3.512], "r²SCAN+rVV10": [3.54], "rev-vdW-DF2": [3.538]}, "bonds_in_HSE06_Å": {"Mo–Te": [2.7]}, "band_gap_eV": {"HSE06": 1.57, "screened hybrid": 1.9, "r²SCAN+rVV10": 1.17, "rev-vdW-DF2": 1.11, "r²SCAN+rVV10 with spin–orbit coupling": 1.04, "G₀W₀ from r²SCAN, on HSE06's structure": 1.67}, "valence_band_from_the_vacuum_eV": {"HSE06": -5.22, "screened hybrid": -5.4, "r²SCAN+rVV10": -5.08, "rev-vdW-DF2": -5.08, "r²SCAN+rVV10 with spin–orbit coupling": -4.95}, "static_screening_length_in_r²SCAN+rVV10_Å": 67.6, "carriers_trapped_by_the_perfect_sheet": {"about": "In the same cells and methods, the sheet with no defect was searched for a pair of holes or of electrons that traps itself, from joined atoms and broken bonds, and in HSE06 for a single carrier, from a few distortions. A positive depth means that they are lower trapped than in the band, and a negative one that the state is metastable. No barrier to trapping was calculated, and none of this was checked against a measurement.", "states": [{"carriers": "an electron", "structure_in_HSE06": "No bond is made or broken. The largest moment is 0.78 μB, on Mo.", "transition": "(0/-1)", "below_the_conduction_band_eV": {"HSE06": -0.06, "screened hybrid": 0.02}}, {"carriers": "two electrons", "structure_in_HSE06": "No bond is made or broken. The largest moment is 0.80 μB, on Mo.", "transition": "(0/-2)", "below_the_conduction_band_eV": {"HSE06": -0.33, "screened hybrid": -0.24}}]}, "formation_energy_eV_per_formula_unit": {"HSE06": -1.0, "r²SCAN+rVV10": -0.66, "rev-vdW-DF2": -0.53}}, "formation_energy_when_neutral_eV": {"from N₂ gas and solid Te (P3_121)": {"HSE06": 3.75, "r²SCAN+rVV10": 3.27, "rev-vdW-DF2": 2.99}, "on the two limits": "They are lower bounds, since a guest's own compounds with the host's elements may form first, which can raise them by several eV.", "Mo-rich, with N from N₂ gas": {"HSE06": 2.75, "r²SCAN+rVV10": 2.61, "rev-vdW-DF2": 2.46}, "Te-rich, with N from N₂ gas": {"HSE06": 3.75, "r²SCAN+rVV10": 3.27, "rev-vdW-DF2": 2.99}}, "energy_to_part_it_into_its_two_neutral_defects_eV": {"HSE06": 0.15, "r²SCAN+rVV10": 0.13, "rev-vdW-DF2": 0.11}, "charge_with_the_Fermi_level_at_mid_gap": {"HSE06": "0 or -1", "screened hybrid": "0 or -1", "r²SCAN+rVV10": "0 or -1", "rev-vdW-DF2": "0 or -1"}, "charges_stable_within_the_gap": {"HSE06": [0, -1], "screened hybrid": [1, 0, -1]}, "charge_transition_levels": [{"transition": "(+1/0)", "caution": "Some of these results are doubtful; see the notes after them.", "from_the_vacuum_eV": {"HSE06": -5.26, "screened hybrid": -5.29, "r²SCAN+rVV10": -5.26, "rev-vdW-DF2": -5.23, "r²SCAN+rVV10 with spin–orbit coupling": -5.21}, "above_the_valence_band_eV": {"HSE06": -0.04, "screened hybrid": 0.11, "r²SCAN+rVV10": -0.18, "rev-vdW-DF2": -0.15, "r²SCAN+rVV10 with spin–orbit coupling": -0.27}, "below_the_conduction_band_eV": {"HSE06": 1.61, "screened hybrid": 1.79, "r²SCAN+rVV10": 1.36, "rev-vdW-DF2": 1.26, "r²SCAN+rVV10 with spin–orbit coupling": 1.31}, "notes_on_the_results": {"caution": ["At the charge +1, r²SCAN+rVV10 has another shape or spin than HSE06, and rev-vdW-DF2 starts from that."]}}, {"transition": "(0/-1)", "from_the_vacuum_eV": {"HSE06": -4.52, "screened hybrid": -4.53, "r²SCAN+rVV10": -4.55, "rev-vdW-DF2": -4.61, "r²SCAN+rVV10 with spin–orbit coupling": -4.53}, "above_the_valence_band_eV": {"HSE06": 0.69, "screened hybrid": 0.87, "r²SCAN+rVV10": 0.52, "rev-vdW-DF2": 0.47, "r²SCAN+rVV10 with spin–orbit coupling": 0.42}, "below_the_conduction_band_eV": {"HSE06": 0.88, "screened hybrid": 1.03, "r²SCAN+rVV10": 0.65, "rev-vdW-DF2": 0.63, "r²SCAN+rVV10 with spin–orbit coupling": 0.62}}, {"transition": "(-1/-2)", "from_the_vacuum_eV": {"HSE06": -3.52, "screened hybrid": -3.42, "r²SCAN+rVV10": -3.45, "rev-vdW-DF2": -3.38, "r²SCAN+rVV10 with spin–orbit coupling": -3.43}, "above_the_valence_band_eV": {"HSE06": 1.69, "screened hybrid": 1.98, "r²SCAN+rVV10": 1.63, "rev-vdW-DF2": 1.7, "r²SCAN+rVV10 with spin–orbit coupling": 1.52}, "below_the_conduction_band_eV": {"HSE06": -0.12, "screened hybrid": -0.07, "r²SCAN+rVV10": -0.46, "rev-vdW-DF2": -0.59, "r²SCAN+rVV10 with spin–orbit coupling": -0.48}, "notes_on_the_results": {"caution": ["In HSE06 and the screened hybrid the perfect sheet's own level for trapped electrons is deeper than this one or within 0.2 eV of it, so in this step the defect holds them little better, if at all."]}}], "agreement_of_the_methods": "HSE06, r²SCAN+rVV10 and rev-vdW-DF2 agree on the sign of the formation energy from the elements, and span 0.76 eV, or 20% of the largest. HSE06, screened hybrid, r²SCAN+rVV10 and rev-vdW-DF2 agree on its charge at mid-gap, though a level lies close to there. From the vacuum, the 4 functionals' (+1/0) levels span 0.06 eV, or 4% of HSE06's gap. From the vacuum, the 4 functionals' (0/-1) levels span 0.09 eV, or 6% of HSE06's gap. From the vacuum, the 4 functionals' (-1/-2) levels span 0.14 eV, or 9% of HSE06's gap.", "states": [{"charge": 1, "method": "HSE06", "net_spin_μB": 2, "structure": "One N lies 1.02 Å inwards from a site of Te, with 3 Mo at 1.85, 2.01 and 2.03 Å. A site of Te is empty, and around it Mo–Mo is 3.52 (×2) and 3.96 Å, against 3.51 Å in the perfect sheet. The two sites are 3.51 Å apart, in one plane of atoms. Of the host's atoms, these have drawn together: Mo–Mo from 3.51 to 2.98 Å and Mo–Mo from 3.51 to 3.02 Å. The sheet bends by 0.1 Å across the cell.", "largest_moments_μB": ["Mo 1.20", "Mo 0.39", "Mo 0.17", "Mo 0.16", "Mo -0.11", "Mo 0.07", "Mo 0.06"], "Bader_charges_e": ["N -1.21"], "one_electron_levels_in_the_gap_eV": {"HSE06": ["0.88: up, empty, 69% on Mo, 29% on Te", "1.05: up, empty, 66% on Mo, 33% on Te", "1.38: up, empty, 74% on Mo, 24% on Te", "1.45: up, empty, 77% on Mo, 21% on Te", "0.57: down, empty, 70% on Mo, 27% on Te", "0.70: down, empty, 72% on Mo, 26% on Te", "1.37: down, empty, 73% on Mo, 26% on Te", "1.54: down, empty, 73% on Mo, 26% on Te"], "r²SCAN+rVV10 with spin–orbit coupling": ["0.05 (×2): empty", "0.78 (×2): empty", "0.86 (×2): empty"]}, "charge_correction_eV": 0.64, "nearest_atoms": ["N 0.89 -1.53 0.63", "Mo -0.55 -0.71 -0.21", "Mo 0.89 -3.36 -0.21", "Mo 2.44 -0.56 -0.25", "Mo 0.87 2.51 -0.17", "Mo -2.65 2.64 -0.14", "Te 0.89 -1.57 -2.31", "Te 2.45 1.37 1.66", "Te -2.46 -1.38 1.62", "Te 4.21 -1.49 1.63", "Te -0.78 -4.43 1.69", "Te 0.84 4.44 1.71", "Te 2.57 -4.46 1.66", "Te -4.32 1.55 1.72", "Te -2.60 4.51 1.78", "Te -0.90 1.49 -1.84", "Mo -2.59 -3.52 -0.07", "Mo 4.37 -3.54 -0.11"], "next_states_found": [{"higher_by_eV": {"HSE06": 0.07}, "net_spin_μB": 0, "structure": "One N lies 1.10 Å inwards and 0.10 Å sideways from a site of Te, with 3 Mo at 1.96 (×2) and 1.98 Å. A site of Te is empty, and around it Mo–Mo is 3.20, 3.24 and 3.46 Å, against 3.51 Å in the perfect sheet. The two sites are 3.51 Å apart, in one plane of atoms. Of the host's atoms, these have drawn together: Mo–Mo from 3.51 to 3.07 Å and Mo–Mo from 3.51 to 3.10 Å. The sheet bends by 0.2 Å across the cell."}]}, {"charge": 0, "method": "HSE06", "net_spin_μB": 1, "structure": "One N lies 1.05 Å inwards and 0.07 Å sideways from a site of Te, with 3 Mo at 1.89, 2.00 and 2.02 Å. A site of Te is empty, and around it Mo–Mo is 3.25, 3.28 and 3.63 Å, against 3.51 Å in the perfect sheet. The two sites are 3.51 Å apart, in one plane of atoms. Of the host's atoms, these have drawn together: Mo–Mo from 3.51 to 3.02 Å, Mo–Mo from 3.51 to 3.13 Å and Mo–Mo from 3.51 to 3.15 Å. The sheet bends by 0.2 Å across the cell.", "largest_moments_μB": ["Mo 0.91", "Mo -0.20", "Mo -0.18", "Mo 0.15", "Mo 0.12", "N 0.12", "Mo 0.10"], "Bader_charges_e": ["N -1.22"], "one_electron_levels_in_the_gap_eV": {"HSE06": ["1.25: up, empty, 73% on Mo, 24% on Te", "1.45: up, empty, 76% on Mo, 23% on Te", "0.66: down, empty, 63% on Mo, 29% on Te, 8% on N", "1.37: down, empty, 71% on Mo, 27% on Te", "1.55: down, empty, 71% on Mo, 27% on Te"], "r²SCAN+rVV10 with spin–orbit coupling": ["0.22: empty", "0.81: empty", "0.86: empty", "0.90: empty", "1.00: empty"]}, "nearest_atoms": ["N 0.87 -1.49 0.57", "Mo -0.57 -0.58 -0.28", "Mo 2.46 -0.63 -0.28", "Mo 0.89 -3.35 -0.20", "Mo 0.77 2.38 -0.20", "Mo -2.51 2.48 -0.18", "Te 0.89 -1.58 -2.32", "Te 2.40 1.31 1.63", "Te -2.39 -1.40 1.58", "Te 0.83 4.35 1.67", "Te -0.77 -4.44 1.69", "Te 4.23 -1.52 1.63", "Te -4.23 1.50 1.69", "Te 2.58 -4.48 1.64", "Te -2.55 4.42 1.71", "Te -0.88 1.46 -2.06", "Mo -2.58 -3.54 -0.08", "Mo 4.40 -3.57 -0.11"], "next_states_found": [{"higher_by_eV": {"HSE06": 0.31}, "net_spin_μB": 3, "structure": "One Te lies 1.73 Å inwards and 0.08 Å sideways from a site of Te, with 3 Mo at 2.56 (×2) and 2.61 Å. One N lies 0.91 Å inwards and 0.26 Å sideways from a site of Te, with 3 Mo at 1.82, 2.02 and 2.08 Å. A site of Te is empty, and around it Mo–Mo is 4.23, 4.43 and 4.71 Å, against 3.51 Å in the perfect sheet. Of the host's atoms, these have drawn together: Mo–Mo from 3.51 to 2.91 Å, Mo–Mo from 3.51 to 3.05 Å, Mo–Mo from 3.51 to 3.06 Å, Mo–Mo from 3.51 to 3.11 Å (×2) and Mo–Mo from 3.51 to 3.15 Å. Its moments are opposed (a broken-symmetry state), so this isn't a true gap between multiplets."}]}, {"charge": -1, "method": "HSE06", "net_spin_μB": 0, "structure": "One N lies 1.02 Å inwards and 0.07 Å sideways from a site of Te, with 3 Mo at 1.91, 1.99 and 2.01 Å. A site of Te is empty, and around it Mo–Mo is 3.19, 3.28 and 3.60 Å, against 3.51 Å in the perfect sheet. The two sites are 3.51 Å apart, in one plane of atoms. Of the host's atoms, these have drawn together: Mo–Mo from 3.51 to 3.01 Å, Mo–Mo from 3.51 to 3.09 Å and Mo–Mo from 3.51 to 3.12 Å. The sheet bends by 0.2 Å across the cell.", "Bader_charges_e": ["N -1.24"], "one_electron_levels_in_the_gap_eV": {"HSE06": ["0.20: filled, 61% on Mo, 32% on Te, 7% on N", "1.44: empty, 71% on Mo, 27% on Te"], "r²SCAN+rVV10 with spin–orbit coupling": ["0.11 (×2): filled", "0.93 (×2): empty"]}, "charge_correction_eV": 0.65, "nearest_atoms": ["N 0.87 -1.49 0.59", "Mo -0.58 -0.62 -0.31", "Mo 2.44 -0.63 -0.28", "Mo 0.89 -3.33 -0.21", "Mo -2.47 2.44 -0.18", "Mo 0.72 2.40 -0.21", "Te 0.89 -1.60 -2.34", "Te 2.39 1.32 1.61", "Te -2.37 -1.38 1.57", "Te 0.81 4.35 1.67", "Te 4.21 -1.51 1.63", "Te -0.77 -4.43 1.68", "Te -4.22 1.51 1.69", "Te -2.54 4.40 1.70", "Te 2.56 -4.47 1.65", "Te -0.88 1.42 -2.08", "Mo -2.58 -3.54 -0.09", "Mo 4.39 -3.56 -0.11"]}, {"charge": -2, "method": "HSE06", "net_spin_μB": 1, "structure": "One N lies 1.02 Å inwards from a site of Te, with 3 Mo at 1.96 Å. A site of Te is empty, and around it Mo–Mo is 3.38, 3.56 and 3.76 Å, against 3.51 Å in the perfect sheet. The two sites are 3.51 Å apart, in one plane of atoms. Of the host's atoms, these have drawn together: Mo–Mo from 3.51 to 3.05 Å, Mo–Mo from 3.51 to 3.06 Å and Mo–Mo from 3.51 to 3.07 Å. The sheet bends by 0.2 Å across the cell.", "largest_moments_μB": ["Mo 1.08", "Mo -1.03", "Mo 0.73", "Mo 0.22", "Mo -0.12", "Mo -0.07", "Mo 0.06"], "Bader_charges_e": ["N -1.25"], "one_electron_levels_in_the_gap_eV": {"HSE06": ["0.02: up, filled, 69% on Mo, 30% on Te", "0.09: up, filled, 73% on Mo, 26% on Te", "0.25: up, filled, 62% on Mo, 33% on Te, 5% on N", "0.55: up, filled, 59% on Mo, 34% on Te, 7% on N", "0.19: down, filled, 69% on Mo, 30% on Te", "0.32: down, filled, 56% on Mo, 33% on Te, 11% on N"], "r²SCAN+rVV10 with spin–orbit coupling": ["0.10: filled", "0.21 (×2): filled", "0.56: filled"]}, "charge_correction_eV": 2.62, "nearest_atoms": ["N 0.87 -1.53 0.59", "Mo 0.91 -3.32 -0.24", "Mo 2.41 -0.65 -0.24", "Mo -0.64 -0.67 -0.34", "Mo -2.57 2.55 -0.18", "Mo 0.81 2.58 -0.23", "Te 0.94 -1.58 -2.38", "Te 2.40 1.37 1.60", "Te -2.37 -1.37 1.64", "Te 4.22 -1.48 1.64", "Te -0.77 -4.41 1.64", "Te -4.22 1.53 1.70", "Te 0.82 4.46 1.70", "Te 2.56 -4.45 1.64", "Te -2.55 4.49 1.70", "Te -0.87 1.49 -1.98", "Mo -2.60 -3.48 -0.10", "Mo 4.39 -3.54 -0.11"], "next_states_found": [{"higher_by_eV": {"HSE06": 0.17}, "net_spin_μB": 3, "structure": "One N lies 1.01 Å inwards and 0.06 Å sideways from a site of Te, with 3 Mo at 1.97 Å. A site of Te is empty, and around it Mo–Mo is 3.69, 3.71 and 3.99 Å, against 3.51 Å in the perfect sheet. The two sites are 3.51 Å apart, in one plane of atoms. Of the host's atoms, these have drawn together: Mo–Mo from 3.51 to 3.02 Å, Mo–Mo from 3.51 to 3.06 Å and Mo–Mo from 3.51 to 3.07 Å. The sheet bends by 0.2 Å across the cell. Its moments are opposed (a broken-symmetry state), so this isn't a true gap between multiplets."}]}], "lowest_neutral_shapes_of_the_search": [{"method": "r²SCAN+rVV10, roughly, in the small cell", "above_the_lowest_eV": 0.0, "net_spin_μB": 1, "structure": "One N lies 1.00 Å inwards from a site of Te, with 3 Mo at 1.91 and 2.02 (×2) Å. A site of Te is empty, and around it Mo–Mo is 3.40 (×2) and 3.79 Å, against 3.54 Å in the perfect sheet. The two sites are 3.54 Å apart, in one plane of atoms. Of the host's atoms, these have drawn together: Mo–Mo from 3.54 to 3.05 Å, Mo–Mo from 3.54 to 3.12 Å and Mo–Mo from 3.54 to 3.18 Å."}, {"method": "r²SCAN+rVV10, roughly, in the small cell", "above_the_lowest_eV": 0.09, "net_spin_μB": 3, "structure": "One Te lies 1.71 Å inwards and 0.10 Å sideways from a site of Te, with 3 Mo at 2.56, 2.60 and 2.62 Å. One N lies 0.87 Å inwards and 0.22 Å sideways from a site of Te, with 3 Mo at 1.85, 2.02 and 2.08 Å. A site of Te is empty, and around it Mo–Mo is 4.26, 4.43 and 4.75 Å, against 3.54 Å in the perfect sheet. Of the host's atoms, these have drawn together: Mo–Mo from 3.54 to 2.91 Å, Mo–Mo from 3.54 to 3.08 Å (×2) and Mo–Mo from 3.54 to 3.09 Å."}, {"method": "r²SCAN+rVV10, roughly, in the small cell", "above_the_lowest_eV": 0.1, "net_spin_μB": 1, "structure": "One Te lies in the sheet's middle plane, bridging two atoms, with 3 Mo at 2.56, 2.70 and 3.11 Å. One Mo lies in the sheet's middle plane, in a hollow, with 2 Mo at 2.66 Å and 7 Te at 2.70, 2.72 (×3), 2.95, 2.98 and 3.11 Å. One N lies 0.93 Å inwards and 0.16 Å sideways from a site of Te, with 3 Mo at 1.86, 2.04 and 2.07 Å. A site of Te is empty, and around it Mo–Mo is 3.87 Å, against 3.54 Å in the perfect sheet. A site of Te is empty, and around it Mo–Mo is 3.87 Å, against 3.54 Å in the perfect sheet. A site of Mo is empty, and around it Te–Te is 3.65, 3.70, 3.88 and 3.90 Å, against 3.54 and 3.59 Å in the perfect sheet. Of the host's atoms, these have drawn together: Mo–Mo from 3.54 to 2.99 Å and Mo–Mo from 3.54 to 3.13 Å."}, {"method": "r²SCAN+rVV10, roughly, in the small cell", "above_the_lowest_eV": 0.21, "net_spin_μB": 3, "structure": "One N lies 0.96 Å inwards and 0.05 Å sideways from a site of Te, with 3 Mo at 1.88, 2.02 and 2.04 Å. A site of Te is empty, and around it Mo–Mo is 3.71, 3.85 and 4.13 Å, against 3.54 Å in the perfect sheet. The two sites are 3.54 Å apart, in one plane of atoms. Of the host's atoms, these have drawn together: Mo–Mo from 3.54 to 3.01 Å and Mo–Mo from 3.54 to 3.03 Å."}], "run_times": ["r²SCAN+rVV10 single point in our DFT code (36 atoms): 14 s on 4 vCPUs (AMD EPYC).", "r²SCAN+rVV10 rough relaxations of the search, up to eight in turn, in our DFT code, 23 runs (35 atoms): 91 to 2,784 s each on 4 vCPUs (AMD EPYC, Intel Xeon).", "relaxations with a learned potential, and not DFT (35 atoms): 5 s on one shared H100.", "relaxations with the learned potential PET-MAD, and not DFT (35 atoms): 93 s on 16 vCPUs (AMD EPYC).", "r²SCAN+rVV10 single point in our DFT code, 6 runs (107 to 108 atoms): 46 to 924 s each on 16 vCPUs (AMD EPYC, Intel Xeon).", "r²SCAN+rVV10 relaxation in our DFT code, 19 runs (107 atoms): 134 to 2,722 s each on 16 vCPUs (AMD EPYC, AMD EPYC 9755, Intel Xeon).", "HSE06 single point in our DFT code (108 atoms): 408 s on 16 vCPUs (AMD EPYC).", "HSE06 relaxation in our DFT code, 5 runs (107 atoms): 354 to 2,792 s each on 16 vCPUs (AMD EPYC, AMD EPYC 9R45, Intel Xeon, Intel Xeon 6975P-C).", "HSE06 relaxation in our DFT code, 9 runs (107 atoms): 21 to 58 s each on one H100.", "HSE06 search for a lower electronic state in our DFT code, 5 runs (107 atoms): 86 to 322 s each on one H100.", "r²SCAN+rVV10 search for a lower electronic state in our DFT code, in which at least one calculation stopped for want of memory, 2 runs (107 atoms): 412 to 535 s each on 16 vCPUs (AMD EPYC, Intel Xeon).", "r²SCAN+rVV10 search for a lower electronic state in our DFT code, 2 runs (107 atoms): 37 to 48 s each on one H100.", "screened hybrid single point in our DFT code (108 atoms): 43 s on one H200.", "screened hybrid single point with a search for a lower electronic state in our DFT code, 4 runs (107 atoms): 68 to 207 s each on one H100.", "rev-vdW-DF2 single point in our DFT code (108 atoms): 52 s on 16 vCPUs (AMD EPYC).", "rev-vdW-DF2 relaxation with a search for a lower electronic state in our DFT code, 4 runs (107 atoms): 188 to 961 s each on 16 vCPUs (Intel Xeon).", "r²SCAN+rVV10 spin–orbit single point in our DFT code (108 atoms): 17 s on one H100.", "r²SCAN+rVV10 spin–orbit single point with a search for a lower electronic state in our DFT code, 4 runs (107 atoms): 27 to 78 s each on one H100.", "r²SCAN+rVV10 search for a lower electronic state in our DFT code, 2 runs (107 atoms): 1,398 to 1,423 s each on 16 vCPUs (Intel Xeon)."]}